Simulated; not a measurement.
{"formula": "Mg2InVO6", "space_group": "R3", "property": "relaxed structure and formation energy", "method": {"name": "r²SCAN", "program": "dft", "known_error": "On oxides and halides in our tests, it missed measured formation enthalpies by 0.07 eV per atom and volumes by 1% on average. Its competing phases and elements may have used any of our builds. Put on one zero, their energies agreed within 0.13 meV per atom in nine of ten, but about one magnetic run in fifty ended in another state."}, "notes": ["A learned potential took the relaxation's first steps, and DFT finished it. No distortion of lower symmetry was looked for, except any that an order of spins or orbitals brings, so the crystal may be unstable against one.", "The hull is built from a list of measured and predicted phases of these elements, in the same method. Most of those were relaxed by a learned potential and then loosely by DFT, which in a few left the potential's cell as it was.", "In our tests the cohesive energies of 22 transition metals missed by 0.4 eV per atom on average, and a compound carries its elements' errors in proportion.", "A label such as Mg1 counts that element's sites, in the structure's order.", "Our list of phases has no other structure of this formula, so none was compared.", "In our tests on thirteen oxides of pentavalent V, the gap in r²SCAN was from 13% narrower than the measured one to 30% wider, and more often wider."], "structure": {"cell": {"a": 5.16, "c": 13.819}, "sites": [["Mg", "3a", 0, 0, 0], ["Mg", "3a", 0, 0, 0.4955], ["In", "3a", 0, 0, 0.7158], ["V", "3a", 0, 0, 0.2069], ["O", "9b", 0.0104, 0.3711, 0.9304], ["O", "9b", 0.0117, 0.7209, 0.1054]], "relaxed_in": "r²SCAN", "before_relaxation": {"source": "a calculated one from the Alexandria database", "space_group": "R3", "cell": {"a": 5.224, "c": 14.021}, "sites": [["Mg", "3a", 0, 0, 0], ["Mg", "3a", 0, 0, 0.4977], ["In", "3a", 0, 0, 0.7166], ["V", "3a", 0, 0, 0.2064], ["O", "9b", 0.0085, 0.369, 0.932], ["O", "9b", 0.012, 0.7213, 0.1068]]}}, "values": {"formation_energy_eV_per_atom": -2.504, "energy_above_hull_meV_per_atom": 102, "cohesive_energy_eV_per_atom": 5.26, "band_gap_eV": 2.19, "gap_is_direct": false, "least_direct_gap_eV": 2.24, "density_g_per_cm3": 4.85, "volume_Å3_per_atom": 10.62, "magnetic_order": "none", "dimensions_of_bonding": 3, "is_polar": true, "nearest_neighbours_Å": {"V–O": 1.78, "Mg–O": 1.98, "In–O": 2.05}, "neighbours": {"Mg1": "6 O (3 at 2.07 and 3 at 2.12 Å) [MgO₆ octahedron, angles 76 to 101°]", "Mg2": "6 O (3 at 1.98 and 3 at 2.19 Å) [MgO₆ octahedron, uneven bonds, angles 77 to 105°]", "In": "6 O (3 at 2.05 and 3 at 2.35 Å)", "V": "6 O (3 at 1.78 and 3 at 2.03 Å) [VO₆ octahedron, uneven bonds, angles 78 to 102°]", "O1": "1 V at 1.78 Å, 2 Mg at 2.12 and 2.19 Å and 1 In at 2.35 Å", "O2": "2 Mg at 1.98 and 2.07 Å, 1 V at 2.03 Å and 1 In at 2.05 Å"}, "shortest_distances_of_other_pairs_Å": {"Mg–V": 2.86, "Mg–In": 3.04, "In–V": 3.69, "Mg–Mg": 3.73}, "lowest_mixture_of_other_formulas": [{"formula": "Mg3V2O8", "space_group": "Cmce", "share_of_atoms": 0.65, "formation_energy_eV_per_atom": -2.839, "structure_is_from": "the Materials Project"}, {"formula": "In2O3", "space_group": "Ia-3", "share_of_atoms": 0.25, "formation_energy_eV_per_atom": -1.851, "structure_is_from": "the Materials Project"}, {"formula": "MgO", "space_group": "Fm-3m", "share_of_atoms": 0.1, "formation_energy_eV_per_atom": -2.973, "structure_is_from": "the Materials Project"}], "energy_above_that_mixture_meV_per_atom": 102}, "notes_on_the_results": {"notes": ["Through its 6 O, Mg1 shares a face with 1 V, edges with 3 In, and corners with 6 Mg (Mg–O–Mg 124 to 134°) and 3 V. Through its 6 O, Mg2 shares a face with 1 In, edges with 3 V, and corners with 6 Mg (Mg–O–Mg 124 to 134°) and 3 In. Through its 6 O, In shares a face with 1 Mg, edges with 3 Mg, and corners with 3 Mg and 6 V. Through its 6 O, V shares a face with 1 Mg, edges with 3 Mg, and corners with 3 Mg and 6 In.", "The formation energy is relative to hcp Mg, tetragonal In, bcc V and O₂ molecules.", "No moments survive from a start with parallel spins.", "The band gap is indirect, from a point near k = (0, 0, 0.71) to the zone-boundary point k = (0, 0, 1.5). The least direct gap lies at a point near k = (0, 0, 1.29). Here k is in the reciprocal axes of the conventional cell."]}, "run_times": {"relaxation_and_ground_state": ["The learned potential PET-OMat, first guess at the structure, which DFT may not use (10 atoms): 7 s on 4 vCPUs (Intel Xeon).", "r²SCAN single point, 2 runs (10 atoms): 10 s (98 k-points, spin-polarised) and 12 s (7×7×7 k-mesh) on 4 vCPUs (AMD EPYC).", "r²SCAN relaxation (10 atoms, 98 k-points, 8 steps): 13 s on 4 vCPUs (AMD EPYC).", "r²SCAN single point with band energies, 3 runs (10 atoms, 98 k-points): from 7 s (bands at 25 k-points) to 16 s (bands at 92 k-points) on 4 vCPUs (AMD EPYC), summing to 30 s.", "Together these used 4.8 vCPU-minutes."]}}